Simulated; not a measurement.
{"formula": "Ga2Sn3Cl8", "space_group": "C2/m", "property": "relaxed structure and formation energy", "method": {"name": "r²SCAN+rVV10", "program": "dft"}, "notes": ["The values with spin–orbit coupling rest on a further run, with no atom moved. All the others leave it out.", "The hull is built from a list of measured and predicted phases of these elements, in the same method. Most of those were relaxed by a learned potential and then loosely by DFT, which in a few left the potential's cell as it was.", "A label such as Sn1 counts that element's sites, in the structure's order.", "The formation energy is relative to α-Ga, grey Sn and Cl₂ molecules.", "Our list of phases has no other structure of this formula, so none was compared.", "The gap of a halide in r²SCAN+rVV10 is typically 25 to 35% too narrow, by our tests."], "caution": "Some of these results are doubtful; see the notes after them.", "structure": {"cell": {"a": 12.599, "b": 7.551, "c": 8.151, "beta": 86.68}, "sites": [["Ga", "4i", 0.3067, 0, 1.0217], ["Sn", "2a", 0, 0, 0], ["Sn", "4h", 0, 0.2409, 0.5], ["Cl", "4i", 0.1491, 0, 0.2491], ["Cl", "4i", 0.3728, 0, 0.5954], ["Cl", "8j", 0.1031, 0.2603, 0.7955]], "relaxed_in": "r²SCAN+rVV10", "before_relaxation": {"source": "a calculated one from the Alexandria database", "space_group": "C2/m", "cell": {"a": 13.884, "b": 8.499, "c": 7.218, "beta": 90.52}, "sites": [["Ga", "4i", 0.2858, 0, 0.9975], ["Sn", "2a", 0, 0, 0], ["Sn", "4h", 0, 0.2565, 0.5], ["Cl", "4i", 0.1165, 0, 0.328], ["Cl", "4i", 0.3902, 0, 0.6509], ["Cl", "8j", 0.1178, 0.2379, 0.8304]]}}, "values": {"formation_energy_eV_per_atom": -1.013, "energy_above_hull_meV_per_atom": 131, "cohesive_energy_eV_per_atom": 3.09, "band_gap_eV": 2.44, "gap_is_direct": false, "least_direct_gap_eV": 2.45, "density_g_per_cm3": 3.34, "volume_Å3_per_atom": 29.78, "magnetic_order": "none", "formation_energy_with_spin_orbit_eV_per_atom": -1.006, "band_gap_with_spin_orbit_eV": 2.41, "least_direct_gap_with_spin_orbit_eV": 2.42, "dimensions_of_bonding": 3, "is_polar": false, "nearest_neighbours_Å": {"Sn–Cl": 2.62, "Ga–Cl": 2.64}, "neighbours": {"Ga": "3 Cl at 2.64 Å [GaCl₃ trigonal pyramid]", "Sn1": "6 Cl (4 at 2.84 and 2 at 2.85 Å) [SnCl₆ octahedron, angles 83 to 97°]", "Sn2": "6 Cl (2 at 2.62, 2 at 2.81 and 2 at 3.25 Å)", "Cl1": "1 Ga at 2.64 Å and 3 Sn (1 at 2.85 and 2 at 3.25 Å)", "Cl2": "2 Sn at 2.62 Å (97° apart)", "Cl3": "1 Ga at 2.64 Å and 2 Sn at 2.81 and 2.84 Å"}, "shortest_distances_of_other_pairs_Å": {"Sn–Sn": 3.64, "Ga–Sn": 3.88}, "lowest_mixture_of_other_formulas": [{"formula": "Ga2SnCl8", "space_group": "C2/c", "share_of_atoms": 0.846, "formation_energy_eV_per_atom": -1.352, "structure_is_from": "Alexandria"}, {"formula": "Sn", "share_of_atoms": 0.154}], "energy_above_that_mixture_meV_per_atom": 131}, "notes_on_the_results": {"notes": ["DFT reaches this structure both by itself and after a learned potential has taken the relaxation's first steps. No distortion of lower symmetry was looked for, except any that an order of spins or orbitals brings, so the crystal may be unstable against one.", "The crystal's relaxation moved far from the starting structure.", "Through its 3 Cl, Ga shares corners with 7 Sn. Through its 6 Cl, Sn1 shares edges with 4 Sn, and corners with 6 Ga. Through its 6 Cl, Sn2 shares edges with 4 Sn, and corners with 4 Ga.", "The crystal's strongest bonds, judged by their lengths, formed layers before its relaxation, and now form a three-dimensional network. A bond that joins them, Ga–Cl, has shortened from 3.36 to 2.64 Å.", "No moments survive from a start with parallel spins.", "The band gap is indirect, from a point near k = (0, 0.33, 0) to a point near k = (0.02, 0.16, −0.01). At their nearest, the two edges' k-points lie 0.14 Å⁻¹ apart. The least direct gap lies at a point near k = (0, 0.17, 0). Here k is in the reciprocal axes of the conventional cell."], "on_the_method": {"known_error": "On compounds with a large volume per atom in our tests, it missed measured formation enthalpies by 0.06 eV per atom and volumes by 1.7% on average. Its competing phases and elements may have used any of our builds. Put on one zero, their energies agreed within 0.13 meV per atom in nine of ten, but about one magnetic run in fifty ended in another state."}}, "run_times": {"relaxation_and_ground_state": ["The learned potential PET-MAD, first guess at the structure, which DFT may not use (13 atoms): 11 s on 4 vCPUs (AMD EPYC).", "r²SCAN+rVV10 single point, 3 runs (13 atoms): from 9 s (18 k-points) to 25 s (30 k-points, spin-polarised) on 4 vCPUs (Intel Xeon), summing to 49 s.", "r²SCAN+rVV10 single point (13 atoms, 5×5×5 k-mesh): 14 s on 16 vCPUs (Intel Xeon).", "r²SCAN+rVV10 relaxation, 4 runs (13 atoms): from 5 s (18 k-points, 5 steps) to 13 s (18 k-points, 10 steps) on 16 vCPUs (Intel Xeon), summing to 36 s.", "r²SCAN+rVV10 single point with band energies, 2 runs (13 atoms, 3×3×3 k-mesh): 9 s (bands at 48 k-points) and 10 s (bands at 23 k-points) on 16 vCPUs (Intel Xeon).", "r²SCAN+rVV10 single point with band energies, 3 runs (13 atoms, 3×3×3 k-mesh): from 15 s (bands at 14 k-points) to 17 s (bands at 8 k-points) on 4 vCPUs (Intel Xeon), summing to 49 s.", "r²SCAN+rVV10+SOC single point with band energies (13 atoms, 18 k-points, bands at 15 k-points): 13 s on 16 vCPUs (Intel Xeon).", "Together these used 29 vCPU-minutes."]}}